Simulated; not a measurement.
{"formula": "C6H4CsNO3", "space_group": "P2_1/c", "property": "point defect", "of": {"defect": "Cl on O's site", "site": ["O", "4e", 0.1438, 0.4945, 0.1576]}, "method": {"name": "HSE06 supercell at one k-point, with the atoms held where r²SCAN+rVV10 left them after a search in PBEsol, and corrected for its size", "program": "VASP 6.6.1, with our DFT code for the band gap and the permittivities, and pydefect 0.10.1 for the correction"}, "notes": ["Only the nearest neighbours are listed, so longer bonds may be left out.", "The remaining notes are on the crystal's structure and ground state.", "The gap in r²SCAN+rVV10 is typically 20 to 30% too narrow, by our tests."], "caution": "Some of these results are doubtful; see the notes after them.", "values": {"host_band_gap_eV": 3.77, "stable_charges": [1, 0, -1], "transition_levels": [{"charges": "+1/0", "above_valence_band_eV": 1.9, "below_conduction_band_eV": 1.87}, {"charges": "0/-1", "above_valence_band_eV": 3.75, "below_conduction_band_eV": 0.03}]}, "structure": {"cell": {"a": 8.124, "b": 7.637, "c": 11.691, "beta": 91.81}, "sites": [["Cs", "4e", 0.0095, 0.1448, 0.1293], ["C", "4e", 0.2112, 0.6348, 0.1298], ["C", "4e", 0.2638, 0.1539, 0.3862], ["C", "4e", 0.337, 0.0095, 0.3405], ["C", "4e", 0.3615, 0.2038, 0.93], ["C", "4e", 0.397, 0.6327, 0.1226], ["C", "4e", 0.4906, 0.0041, 0.6632], ["O", "4e", 0.1438, 0.4945, 0.1576], ["O", "4e", 0.1415, 0.7204, 0.6112], ["O", "4e", 0.3035, 0.0677, 0.9731], ["N", "4e", 0.4704, 0.7235, 0.5788], ["H", "4e", 0.131, 0.1659, 0.3904], ["H", "4e", 0.2613, 0.5952, 0.8044], ["H", "4e", 0.3979, 0.6213, 0.5483], ["H", "4e", 0.4294, 0.1172, 0.6975]], "relaxed_in": "r²SCAN+rVV10", "starting_structure": "a measured one from the Crystallography Open Database"}, "ground_state": {"method": "r²SCAN+rVV10", "program": "our DFT code", "energy_above_hull_meV_per_atom": 153, "magnetic_order": "none"}, "notes_on_the_results": {"notes": ["Charges from +1 to −1 were calculated, in a supercell of 120 atoms whose images lie 11.1 Å apart. There, at one mean-value k-point, away from Γ, VASP relaxed twelve defect structures with PBEsol, and then, with r²SCAN+rVV10, the best at each charge that the defect held. A relaxation stops, often at its first step in the second functional, once it is predicted to gain under 4 meV more in the first or 8 meV in the second, and that gain is counted. One that runs out of steps may have up to 50 meV left. The size correction (after Kumagai and Oba) uses a static permittivity of 4.3 to 4.7 by axis. Of three sites it is on the one that is lowest at a charge of +1, by 0.18 and 0.20 eV in PBEsol. Its other charges were started only there, and on another site its levels may differ.", "VASP then ran HSE06 on three of the defect's structures and on the perfect cell, with the atoms held. Those are the states that were stable in r²SCAN or might become so, and the hybrid hasn't tested any other charge. The valence-band top is the perfect cell's highest level, moved by r²SCAN's step from its k-point to the true top, and the gap of 3.8 eV is HSE06's by our DFT code.", "As the Fermi level rises through the gap, the defect's charge goes from +1 to 0, then −1. (+1/0) lies 1.90 eV above the valence-band top and 1.87 eV below the conduction-band bottom. (0/−1) lies 3.75 eV above the valence-band top and 0.03 eV below the conduction-band bottom.", "Counting from the valence-band top, the study from r²SCAN+rVV10's energies, in the same gap, has (+1/0) at 1.80 eV; (0/−1) at 3.57 eV. Not all of that study's levels are settled.", "At a charge of +1, it has 1 C at 1.76 Å, where O had 1 C at 1.25 Å, and lies 0.4 Å off the site. At a charge of 0, with one unpaired electron and 91% of the atoms' spin on three C, one O and one N, it has 1 C at 1.81 Å, where O had 1 C at 1.25 Å, and lies 0.4 Å off the site. At a charge of −1, it has 1 C at 1.84 Å, where O had 1 C at 1.25 Å, and lies 0.3 Å off the site.", "At a charge of −1, HSE06 leaves a force of 0.9 eV/Å, net of any in the perfect cell, on an atom, so that state might gain up to some tenths of an eV by relaxing.", "The level (0/−1) lies so near the conduction-band bottom that the charge −1 may not be stable. In the study in r²SCAN, the last electron at a charge of −1 is bound hardly more deeply, if at all, than one that traps itself in the perfect crystal, which gains 0.53 eV with its self-interaction avoided. So it may belong or pass to the host, and that charge may not be stable. HSE06 often makes so wide a gap too narrow, by a few tenths of an eV or, in the widest, by over 2 eV, so levels may lie further from one edge or both than is given, and one just inside the true gap may be missed.", "The remaining notes are on the crystal's structure and ground state.", "Its volume ends 5% smaller than in the measured structure from which it began."], "on_the_method": {"known_error": "Twenty donors' levels were 0.13 eV from measured ones on average, but the eight deeper than 0.1 eV were 0.3 off and the worst 1.2."}}, "run_times": {"this_property": ["Our DFT code, r²SCAN single point, 2 runs (60 atoms): 10 s (18 k-points) and 18 s (60 k-points) on 16 vCPUs (AMD EPYC).", "Our DFT code, r²SCAN single point with band energies, 4 runs (60 atoms): from 11 s (24 k-points, bands at 4 k-points) to 26 s (18 k-points, bands at 48 k-points) on 16 vCPUs (AMD EPYC), summing to 69 s.", "Our DFT code, HSE06 single point with band energies (60 atoms, 18 k-points, bands at 4 k-points): 5.3 min on 32 vCPUs (AMD EPYC).", "Our DFT code, r²SCAN DFPT Γ-point phonons, permittivity and Born charges with their ground state (60 atoms, 18 k-points, further k-points of its own for the field's response): 2.7 min on 16 vCPUs (AMD EPYC).", "pydefect, finite-size charge corrections, 13 runs: 3 to 4 s each on 4 vCPUs (AMD EPYC), summing to 43 s.", "Its runs, timed or not, include those on the perfect crystal, and the semilocal search for the defect's structures."]}}